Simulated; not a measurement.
{"formula": "KLiTiSe3", "space_group": "C2/c", "property": "orbital make-up of the electronic states", "method": {"name": "r²SCAN+rVV10, with Löwdin's projections of the states", "program": "our DFT code", "known_error": "In our tests on 61 crystals, our DFT code and VASP agreed within 0.05 eV on a centre and 1 point on a share nine times in ten, but another choice of orbitals often changes a share by 10 to 60% of itself, and typically moves a centre by 0.1 eV, or by 0.3 for an early metal's d and 0.7 for a metal's p."}, "notes": ["Our DFT code projects the states on free atoms' orbitals, made orthogonal by Löwdin's method, and our own script averages over energy, so counts and shares are approximate.", "A shell's centre is the mean energy of the middle 80% of its filled states, over all its element's atoms, and its marks are the means around their 10% and 90% points. Its count includes its share of the bonds, so a formally empty shell has one too.", "Energies are from the valence-band top, and states are counted down to −17 eV. A shell may have gaps between its marks, so its centre is a mean and needn't be a level. Weight in a distant band can pull a mark far out, and the centre too.", "The shares of the highest filled and the lowest empty state are means over any states that are degenerate with them. Those within 0.3 eV can differ, since a flatter band nearby can outweigh that state.", "The rest of the states lies in shells that aren't named, such as most elements' outer s, or in no orbital, as between the atoms. Most metals' empty p shells aren't projected on, so their neighbours' counts and shares take in part of that weight.", "These states are calculated without spin–orbit coupling, which would split Se 4p."], "caution": "The crystal's structure or ground state is in some doubt; see the notes after the results.", "values": {"filled_shells": {"K 3p": {"electrons_per_atom": 6.0, "centre_eV": -13.65, "lower_mark_eV": -13.7, "upper_mark_eV": -13.4}, "Ti 3d": {"electrons_per_atom": 2.6, "centre_eV": -2.56, "lower_mark_eV": null, "upper_mark_eV": -1.3}, "Se 4p": {"electrons_per_atom": 4.9, "centre_eV": -2.32, "lower_mark_eV": -3.9, "upper_mark_eV": -0.9}}, "shares_within_0.3_eV_of_the_valence_band_top_percent": {"Se 4p": 92, "Ti 3d": 6, "the rest": 3}, "shares_within_0.3_eV_of_the_conduction_band_bottom_percent": {"Ti 3d": 80, "Se 4p": 14, "the rest": 6}, "shares_of_the_highest_filled_state_percent": {"Se 4p": 95, "Ti 3d": 3, "the rest": 1}, "shares_of_the_lowest_empty_state_percent": {"Ti 3d": 88, "Se 4p": 7, "the rest": 6}}, "structure": {"cell": {"a": 6.908, "b": 13.101, "c": 6.748, "beta": 102.41}, "sites": [["K", "4e", 0, 0.2473, 0.25], ["Li", "4e", 0, 0.9283, 0.25], ["Ti", "4e", 0, 0.5569, 0.25], ["Se", "4e", 0, 0.7351, 0.25], ["Se", "8f", 0.2415, 0.4617, 0.5067]], "relaxed_in": "r²SCAN+rVV10", "starting_structure": "a calculated one, made by putting other elements into a structure from the Materials Project or the Crystallography Open Database and relaxing it with the learned potential PET-OMat"}, "ground_state": {"method": "r²SCAN+rVV10", "program": "our DFT code", "energy_above_hull_meV_per_atom": 17, "magnetic_order": "none"}, "notes_on_the_results": {"notes": ["Part of Ti 3d lies far down, among the s bands, which pull its lower mark down to −6.2 eV, so that isn't given as a value.", "The highest energy at which K 3p holds most of the states is −13.54 eV, and the next band begins 0.10 eV above that.", "The remaining notes are on the crystal's structure and ground state.", "At its size, the gap in r²SCAN+rVV10 is typically 20 to 40% too narrow, by our tests, and can be under half the real one."]}, "run_times": {"this_property": ["Our DFT code, r²SCAN+rVV10 single point with density of states (12 atoms, 5×5×5 k-mesh, 900-point k-mesh for the density of states): 26 s on 16 vCPUs (AMD EPYC)."]}}